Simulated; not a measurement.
{"formula": "TlAtBr4", "space_group": "C2/c", "property": "electric field gradients and quadrupole couplings", "method": {"name": "r²SCAN+rVV10", "program": "dft", "known_error": "In our tests on 74 crystals, 83 quadrupole couplings of various elements lay typically 10% from the measured ones, and within 25% four times in five, though small ones can be far off."}, "notes": ["The gradients are for atoms at rest. Vzz is the tensor's principal value of largest size. A coupling is the size of eQVzz/h, for the isotope's tabulated quadrupole moment Q (Stone, IAEA, INDC(NDS)-0833, 2021). A site's number counts its element's sites in the structure's order.", "Spin–orbit coupling is left out, which can move the gradients at and beside Tl and At. In our tests it moved some heavy elements' by next to nothing, and Bi's in Bi₂Se₃ by over half.", "We haven't compared a gradient at Tl and At with measurement, so the known error doesn't cover it.", "The remaining notes are on the crystal's structure and ground state.", "Nearly all the compounds of At from which the hull is built are copies of like elements' compounds, so a missing competing phase is likelier than usual.", "Spin–orbit coupling, left out unless a result names it, is strong in At. In our r²SCAN tests it raised four astatides' formation energies by 0.2 eV per At atom, lowered KAtF₄'s by as much, and narrowed the astatides' gaps by up to 0.9 eV.", "The ground state's two gaps alone don't show whether spin–orbit coupling has inverted the bands.", "Without spin–orbit coupling, the gap in r²SCAN+rVV10 of a halide of Tl or Pb is typically about 10% too narrow.", "With spin–orbit coupling a gap in r²SCAN+rVV10 is usually too narrow, unless the bands are inverted, so it needn't be nearer the real one than the gap without."], "caution": "Some of these results are doubtful; see the notes after them.", "values": {"sites": {"Tl": {"Vzz_1e21_V_per_m2": -2.69, "asymmetry": 0.89}, "At": {"Vzz_1e21_V_per_m2": 380, "asymmetry": 0.01}, "Br1": {"Vzz_1e21_V_per_m2": -38.2, "asymmetry": 0.63, "Vzz_axis": "at 90° to its shortest bond (to At)", "isotope": "79Br", "quadrupole_coupling_size_MHz": 285, "highest_NQR_line_MHz": 152}, "Br2": {"Vzz_1e21_V_per_m2": -32.3, "asymmetry": 0.25, "Vzz_axis": "at 88° to its shortest bond (to Tl)", "isotope": "79Br", "quadrupole_coupling_size_MHz": 241, "highest_NQR_line_MHz": 122}}}, "structure": {"cell": {"a": 7.828, "b": 18.316, "c": 6.883, "beta": 94.59}, "sites": [["Tl", "4e", 0, 0.0504, 0.25], ["At", "4e", 0, 0.6585, 0.25], ["Br", "8f", 0.1708, 0.1625, 0.0711], ["Br", "8f", 0.2167, 0.0491, 0.593]], "relaxed_in": "r²SCAN+rVV10", "starting_structure": "a guess, made by putting other elements into another crystal's structure, with its cell estimated from like compounds, by learned potentials and a fit to DFT's volumes"}, "ground_state": {"method": "r²SCAN+rVV10", "program": "dft", "energy_above_hull_meV_per_atom": 52, "magnetic_order": "none"}, "notes_on_the_results": {"notes": ["By Löwdin's projections, Br1's p orbital along the axis of Vzz holds 1.96 electrons, and the two across it 1.63 each on average; Br2's p orbital along the axis of Vzz holds 1.94 electrons, and the two across it 1.66 each on average. These counts move charge from anions to cations, so they compare only between sites with like neighbours, and to about 0.03 electron. In our tests such counts followed large changes of a gradient, but not always those of about 10%.", "Where the asymmetry is near 1, Vzz's sign and axis say little.", "The remaining notes are on the crystal's structure and ground state.", "The crystal's relaxation moved far from the starting structure."]}, "run_times": {"this_property": ["r²SCAN+rVV10 single point with electric field gradients (12 atoms, 80 k-points): 11 s on 16 vCPUs (AMD EPYC).", "r²SCAN+rVV10 single point (12 atoms, 80 k-points): 11 s on 16 vCPUs (AMD EPYC).", "Together these used 5.9 vCPU-minutes."]}}